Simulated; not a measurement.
{"property": "core-level binding energies and their shifts (XPS)", "surface": "amorphous InGaZnO₄ with 6.9 OH per nm²", "species": "TaCl5 (tantalum pentachloride), adsorbed whole. Its Ta is bonded to 1 O of the surface; 1 of its Cl is bonded to 1 Zn of the surface; 1 of its Cl is bonded to 1 In of the surface. It accepts 1 hydrogen bond. Within the slab 1 Ga–O, 2 Zn–O and 1 O–H bonds opened and 1 Ga–O and 1 O–H bonds formed.", "structure_from": "r²SCAN+rVV10 in our DFT code relaxed it, after a search with a learned potential. It's the lowest structure found in which the adsorbate stays whole, but the search also met a lower product of a reaction. In that functional it lies at -2.84 eV from the clean slab and the free adsorbate.", "series": ["Core levels after adsorption of compounds of Ta on amorphous InGaZnO₄ with 6.9 OH per nm², changing the ligands", "Core levels after adsorption of TaCl5 on hydroxylated amorphous oxides, changing the oxide"], "slab": "The slab was cut from a glass that the learned potential PET-MAD-S 1.6 quenched from the melt, and that r²SCAN+rVV10 relaxed to zero stress. Its lower part is held, and carries three split water molecules. That potential placed the water, and annealed the slab, and r²SCAN+rVV10 then chose among several forms. Here its cell has 55 O, 12 Zn, 12 In, 12 Ga, 14 H, Ta and 5 Cl in all, on 1.16 nm², which makes 0.86 of the added species per nm². This is one patch of 1.2 nm² of one glass, whose sites differ from each other and from other patches'. The clean face is metastable, as a rearranged form of a slab of 105 atoms lies about 0.4 eV lower in r²SCAN+rVV10.", "definition": "A binding energy is the energy that takes one electron out of that atom's core shell, with the other electrons relaxed and the nuclei held, as in the main line of an X-ray photoelectron spectrum (XPS). It counts from the clean face's vacuum level, with the substrate's own lines held where they are on the clean face, as spectra are aligned in practice. A measured spectrum counts from the sample's Fermi level, and so lies several eV lower, so it's the distances between the lines here, the substrate's included, that compare with one. A shift is this line less the other, so that a positive one is a higher binding energy. Its initial-state part is the change in the depth of the shell's Kohn–Sham level without a hole, and its final-state part is the rest, which is negative where the hole is better screened. Satellites, multiplets and vibrations are left out.", "method": "Plane-wave PAW DFT in VASP 6.6.1, in r²SCAN, HSE06 and PBEsol, all on that one structure, with a cutoff of 450 eV, real-space projectors, Gaussian smearing of 0.05 eV, the Γ point, and the Coulomb kernel cut off across the vacuum. The PAW files are O, Zn, In_d, Ga_d, H, Ta_pv and Cl_GW. Each energy is the difference of two self-consistent total energies, with and without the hole (ΔSCF). The hole is spherical and has no spin, and the rest of the core is frozen. The runs have no spin. The electron leaves the slab. Our own classical correction turns the thin slab, with a hole in every cell, into a thick solid with one hole. It treats the hole as a charge in a layered dielectric (after Komsa and Pasquarello, Phys. Rev. Lett. 110, 095505, 2013), whose permittivity is the slab's own answer to a field in r²SCAN. With a hole the bands' fillings are held, with few or no empty bands, so VASP's warnings of too few bands and of their order are expected. The energy is minimised until a step gains under 3 meV, or for at most 16 steps (twice, if those still gain over 30), in PBEsol from the ground state's orbitals, and then in each other functional from the last one's. That aims at the state which grows out of the ground state, though where the hole pulls an empty level down, electrons can drift into it. Charges are Bader's, from critic2, and count the hole's own. They're only a rough guide to a shift, since a hole makes its atom's basin swell, and the border between two atoms of one element moves easily. So a species' gain of Bader electrons overstates what the hole draws from the slab, most of all where its atom is bonded to the surface. A bond here is a distance within about 0.4 Å of the sum of two covalent radii.", "scale": "The calculation gives only differences, so each functional is made to match one measured line of each element, which no shift depends on: Ta 4f7/2 at 21.6 eV from the Fermi level in tantalum (as given by the X-Ray Data Booklet), with HSE06 made to match r²SCAN on TaCl5 gas instead; Cl 2p3/2 at 207.39 eV in HCl gas (as given by Beach, 1985); In 3d5/2 at 443.9 eV from the Fermi level in indium (as given by the X-Ray Data Booklet), with HSE06 made to match r²SCAN on InMe3 gas instead; Zn 2p3/2 at 1021.8 eV from the Fermi level in zinc (as given by the X-Ray Data Booklet), with HSE06 made to match r²SCAN on ZnMe2 gas instead; O 1s at 539.9 eV in H2O gas (as given by Ozaki et al., 2016); Ga 2p3/2 at 1116.4 eV from the Fermi level in gallium (as given by the X-Ray Data Booklet), with HSE06 made to match r²SCAN on GaMe3 gas instead. ", "known_errors": "Our lab check was on OH, water and small molecules on oxides, half of them on TiO₂. r²SCAN missed 14 measured shifts between two lines of one element in one sample by 0.30 eV on average, or 11% of their mean size (HSE06 by 0.31 eV and PBEsol by 0.29 eV), and by 1.1 at most, and had the right sign in 14 of the 14 of 0.2 eV or more. It missed 4 distances between lines of unlike elements by 0.34 eV on average, or 0.16% (HSE06 by 0.26 eV and PBEsol by 0.53 eV), and by 0.5 at most. That met our own marks. It had no case like this one, with such a species on this sort of substrate, so these values' errors may be larger. A transition metal's own line in a compound is less sure: r²SCAN missed 6 measured shifts of Ti, Cr, Fe and Co between gases by 0.45 eV on average, or 18% (HSE06 by 0.30 eV). The scale of Ta, In, Zn and Ga is set in a metallic crystal, and carries over to other materials less well. On such scales r²SCAN's binding energies of gases were off from measurements by -0.1 to +0.1 eV for Sn, -1.2 to -0.3 eV for Ti, -1.1 to -0.3 eV for Cr, +0.3 to +0.4 eV for Fe and +0.2 to +0.9 eV for Co (at most 0.3%), and no other element was tested. A distance between such a line and another element's has that error too, and shifts between like compounds should be surer. On the molecules by which we chose the PAW files, r²SCAN's shifts differed on average from those of all-electron PySCF, whose whole core relaxes, by 0.19 eV for Ta (6%; 3 molecules; 0.07 eV in the final-state part alone), 0.09 eV for Cl (3%; 7 molecules; 0.03 eV in the final-state part alone), 0.04 eV for In (2%; 3 molecules; 0.08 eV in the final-state part alone), 0.14 eV for Zn (6%; 3 molecules; 0.29 eV in the final-state part alone), 0.03 eV for O (2%; 8 molecules; 0.05 eV in the final-state part alone) and 0.04 eV for Ga (2%; 4 molecules; 0.29 eV in the final-state part alone). In tests on a few insulators and semiconductors, a line moved by 0.03 eV on average and 0.16 at most with the holes twice as far apart, at the same coverage (21 holes, in PBEsol); by 0.03 eV on average and 0.10 at most with a thicker slab (9 holes, in PBEsol); by 0.01 eV on average and 0.08 at most with a finer k-mesh (15 holes, in PBEsol); by 0.03 eV on average and 0.13 at most with a cutoff of 600 eV and exact projectors (9 holes, in r²SCAN). Between our thin slabs of one compound, the distance of the substrate's own lines from each other varies by up to about 0.4 eV (0.7 in SrTiO₃). No shift of a surface species from a free molecule was checked against measurements, and such a one also has the error of the face's vacuum level. The lines are for this coverage, and include the field of the species in the other cells. In three PBEsol tests outside metals, a quarter of the coverage moved a line by 0.14 to 0.37 eV, or 14 to 27% of the species' change to the vacuum level. A line also depends on its structure: bonds 0.02 Å shorter moved one molecule's Hf 4f by 0.22 eV.", "not_calculated": "The lines of 5 further sorts of atom in or beside the species.", "substrate": {"about": "Its own lines are of a hole on one atom near the clean slab's middle, which is only 5 Å under its outermost atoms, moved by their initial-state shifts to the mean of that element's atoms there.", "binding_energy_eV": {"In 3d5/2": {"r²SCAN": 448.97, "HSE06": 449.05, "PBEsol": 448.82}, "Ga 2p3/2": {"r²SCAN": 1121.72, "HSE06": 1121.84, "PBEsol": 1121.49}, "Zn 2p3/2": {"r²SCAN": 1025.85, "HSE06": 1025.97, "PBEsol": 1025.75}, "O 1s": {"r²SCAN": 534.55, "HSE06": 534.54, "PBEsol": 534.64}}, "standard_deviation_of_those_atoms'_levels_in_r²SCAN_eV": {"In": 0.35, "Ga": 0.36, "Zn": 0.21, "O": 0.43}, "electronic_permittivity_in_the_slab's_middle_in_r²SCAN": 4.0, "change_of_the_vacuum_level_from_the_clean_face's_in_r²SCAN_eV": 1.29}, "lines": [{"line": "Ta 4f7/2", "atom": "Ta1", "which_is": "Ta in TaCl5, bonded to 5 Cl, and to O of the surface", "atoms_like_it_with_itself": 1, "bond_lengths_ang": {"Cl": [2.29, 2.31, 2.35, 2.56, 2.63], "surface O": [1.82]}, "height_over_the_clean_face's_outermost_heavy_atom_ang": 1.7, "doubt": "Its energy was slow to settle, probably as electrons drifted into a level that the hole pulls down. So every functional's value may include some or all of that transfer, and a measured line may be split, or lie higher. ", "binding_energy_eV": {"r²SCAN": 31.36, "HSE06": 31.44, "PBEsol": 30.73}, "shifts": [{"from": "free TaCl5's Ta bonded to 5 Cl", "eV": {"r²SCAN": -2.49, "HSE06": -2.41, "PBEsol": -2.52}, "initial-state_part_in_r²SCAN_eV": -1.43, "final-state_part_in_r²SCAN_eV": -1.06}], "in_r²SCAN": {"bader_charge_without_and_with_the_hole_e": [2.6, 2.34], "species'_gain_of_bader_electrons_with_the_hole": 0.41, "correction_for_the_hole's_images_already_included_eV": 3.13}}, {"line": "Cl 2p3/2", "atom": "Cl2", "which_is": "Cl in TaCl5, bonded to Ta, and to Zn of the surface", "atoms_like_it_with_itself": 1, "bond_lengths_ang": {"Ta": [2.63], "surface Zn": [2.31]}, "height_over_the_clean_face's_outermost_heavy_atom_ang": 0.5, "binding_energy_eV": {"r²SCAN": 203.71, "HSE06": 203.75, "PBEsol": 203.68}, "shifts": [{"from": "free TaCl5's Cl bonded to Ta (the mean of 5 such atoms, at 205.97 eV in r²SCAN, which lie from 205.54 to 206.26)", "eV": {"r²SCAN": -2.26, "HSE06": -2.25, "PBEsol": -2.28}, "initial-state_part_in_r²SCAN_eV": -1.23, "final-state_part_in_r²SCAN_eV": -1.03}], "in_r²SCAN": {"bader_charge_without_and_with_the_hole_e": [-0.65, 0.01], "species'_gain_of_bader_electrons_with_the_hole": 0.2, "correction_for_the_hole's_images_already_included_eV": 3.0}}, {"line": "Cl 2p3/2", "atom": "Cl3", "which_is": "Cl in TaCl5, bonded to Ta, and to In of the surface", "atoms_like_it_with_itself": 1, "bond_lengths_ang": {"Ta": [2.56], "surface In": [2.59]}, "height_over_the_clean_face's_outermost_heavy_atom_ang": 0.9, "binding_energy_eV": {"r²SCAN": 203.7, "HSE06": 203.76, "PBEsol": 203.68}, "shifts": [{"from": "free TaCl5's Cl bonded to Ta (the mean of 5 such atoms, at 205.97 eV in r²SCAN, which lie from 205.54 to 206.26)", "eV": {"r²SCAN": -2.27, "HSE06": -2.25, "PBEsol": -2.29}, "initial-state_part_in_r²SCAN_eV": -1.27, "final-state_part_in_r²SCAN_eV": -1.0}], "in_r²SCAN": {"bader_charge_without_and_with_the_hole_e": [-0.62, 0.04], "species'_gain_of_bader_electrons_with_the_hole": 0.19, "correction_for_the_hole's_images_already_included_eV": 3.06}}, {"line": "Cl 2p3/2", "atom": "Cl4", "which_is": "Cl in TaCl5, bonded to Ta", "atoms_like_it_with_itself": 1, "bond_lengths_ang": {"Ta": [2.35]}, "height_over_the_clean_face's_outermost_heavy_atom_ang": 3.4, "binding_energy_eV": {"r²SCAN": 202.98, "HSE06": 203.05, "PBEsol": 203.01}, "shifts": [{"from": "free TaCl5's Cl bonded to Ta (the mean of 5 such atoms, at 205.97 eV in r²SCAN, which lie from 205.54 to 206.26)", "eV": {"r²SCAN": -2.99, "HSE06": -2.95, "PBEsol": -2.96}, "initial-state_part_in_r²SCAN_eV": -2.06, "final-state_part_in_r²SCAN_eV": -0.93}], "in_r²SCAN": {"bader_charge_without_and_with_the_hole_e": [-0.57, 0.09], "species'_gain_of_bader_electrons_with_the_hole": 0.27, "correction_for_the_hole's_images_already_included_eV": 3.29}}, {"line": "Cl 2p3/2", "atom": "Cl5", "which_is": "Cl in TaCl5, bonded to Ta", "atoms_like_it_with_itself": 2, "bond_lengths_ang": {"Ta": [2.29]}, "height_over_the_clean_face's_outermost_heavy_atom_ang": 2.8, "binding_energy_eV": {"r²SCAN": 203.97, "HSE06": 204.03, "PBEsol": 203.94}, "shifts": [{"from": "free TaCl5's Cl bonded to Ta (the mean of 5 such atoms, at 205.97 eV in r²SCAN, which lie from 205.54 to 206.26)", "eV": {"r²SCAN": -2.0, "HSE06": -1.97, "PBEsol": -2.03}, "initial-state_part_in_r²SCAN_eV": -1.12, "final-state_part_in_r²SCAN_eV": -0.88}], "in_r²SCAN": {"bader_charge_without_and_with_the_hole_e": [-0.52, 0.11], "species'_gain_of_bader_electrons_with_the_hole": 0.19, "range_of_the_like_atoms'_initial-state_shifts_from_this_one_eV": [0.0, 0.12], "correction_for_the_hole's_images_already_included_eV": 3.23}}, {"line": "In 3d5/2", "atom": "In6", "which_is": "surface In bonded to 5 O, and to Cl of the species", "atoms_like_it_with_itself": 1, "bond_lengths_ang": {"O": [2.04, 2.11, 2.16, 2.25, 2.26], "species Cl": [2.59]}, "height_over_the_clean_face's_outermost_heavy_atom_ang": -1.2, "binding_energy_eV": {"r²SCAN": 449.44, "HSE06": 449.53, "PBEsol": 449.27}, "shifts": [{"from": "the substrate's own line", "eV": {"r²SCAN": 0.46, "HSE06": 0.47, "PBEsol": 0.45}, "initial-state_part_in_r²SCAN_eV": 0.33, "final-state_part_in_r²SCAN_eV": 0.13}], "in_r²SCAN": {"bader_charge_without_and_with_the_hole_e": [1.94, 2.37], "correction_for_the_hole's_images_already_included_eV": 2.87}}, {"line": "Zn 2p3/2", "atom": "Zn7", "which_is": "surface Zn bonded to 3 O, and to Cl of the species", "atoms_like_it_with_itself": 1, "bond_lengths_ang": {"O": [1.85, 1.99, 2.03], "species Cl": [2.31]}, "height_over_the_clean_face's_outermost_heavy_atom_ang": -0.9, "binding_energy_eV": {"r²SCAN": 1026.3, "HSE06": 1026.43, "PBEsol": 1026.18}, "shifts": [{"from": "the substrate's own line", "eV": {"r²SCAN": 0.45, "HSE06": 0.46, "PBEsol": 0.44}, "initial-state_part_in_r²SCAN_eV": 0.31, "final-state_part_in_r²SCAN_eV": 0.14}], "in_r²SCAN": {"bader_charge_without_and_with_the_hole_e": [1.28, 1.87], "correction_for_the_hole's_images_already_included_eV": 2.86}}, {"line": "O 1s", "atom": "O8", "which_is": "surface O bonded to In, and to Ta of the species", "atoms_like_it_with_itself": 1, "bond_lengths_ang": {"In": [2.26], "species Ta": [1.82]}, "hydrogen_bonds": ["accepted from O, 1.57 Å from the H"], "height_over_the_clean_face's_outermost_heavy_atom_ang": 0.1, "binding_energy_eV": {"r²SCAN": 535.19, "HSE06": 535.2, "PBEsol": 535.26}, "shifts": [{"from": "the substrate's own line", "eV": {"r²SCAN": 0.64, "HSE06": 0.66, "PBEsol": 0.61}, "initial-state_part_in_r²SCAN_eV": 0.55, "final-state_part_in_r²SCAN_eV": 0.09}], "in_r²SCAN": {"bader_charge_without_and_with_the_hole_e": [-1.13, -0.72], "correction_for_the_hole's_images_already_included_eV": 3.08}}, {"line": "Ga 2p3/2", "atom": "Ga9", "which_is": "surface Ga bonded to 4 O", "atoms_like_it_with_itself": 1, "bond_lengths_ang": {"O": [1.86, 1.86, 1.87, 1.87]}, "height_over_the_clean_face's_outermost_heavy_atom_ang": -4.7, "binding_energy_eV": {"r²SCAN": 1121.57, "HSE06": 1121.71, "PBEsol": 1121.36}, "shifts": [{"from": "the substrate's own line", "eV": {"r²SCAN": -0.15, "HSE06": -0.13, "PBEsol": -0.13}, "initial-state_part_in_r²SCAN_eV": -0.24, "final-state_part_in_r²SCAN_eV": 0.09}], "in_r²SCAN": {"bader_charge_without_and_with_the_hole_e": [1.91, 2.29], "correction_for_the_hole's_images_already_included_eV": 2.64}}], "agreement_of_the_functionals": {"shifts_whose_sign_they_agree_on": 9, "shifts_whose_sign_they_disagree_on": 0, "their_mean_span": "0.04 eV, or 3% of the shifts' mean size"}, "clean_face's_top_atoms'_binding_energies_in_r²SCAN_eV": ["O bonded to H, Ga and In, 2.7 Å deep: 535.99", "O bonded to H, Ga and In, 0.3 Å deep: 537.20", "Ga bonded to 4 O, 2.0 Å deep: 1121.90", "Ga bonded to 4 O, 2.5 Å deep: 1122.23", "Zn bonded to 4 O, 1.8 Å deep: 1026.25", "In bonded to 5 O, 1.4 Å deep: 449.67", "O bonded to H and Ga, 0.0 Å deep: 536.09", "O bonded to H and Ga, 0.4 Å deep: 536.46", "O bonded to H and 2 Zn, 1.8 Å deep: 536.45", "O bonded to H, In and Zn, 0.5 Å deep: 535.83", "Ga bonded to 5 O, 1.8 Å deep: 1122.26"], "structure": {"about": "In Å, with z along the outward normal. The atoms with lines are numbered, and the rest of the species and the slab's nearest atoms follow.", "cell_ang": [[10.829, 0.0, 0.0], [0.318, 10.751, 0.0], [0.0, 0.0, 25.0]], "atoms": ["Ta1 0.00 0.00 0.00", "Cl2 0.42 -2.28 -1.23", "Cl3 2.39 0.39 -0.83", "Cl4 1.14 -1.11 1.74", "Cl5 -0.09 2.00 1.12", "In6 1.32 1.55 -2.89", "Zn7 -1.07 -3.43 -2.58", "O8 -0.36 0.71 -1.64", "Ga9 2.53 -0.08 -6.45", "Cl -2.12 -0.74 0.54", "H -1.37 0.87 -2.84", "O -1.40 -5.24 -2.44", "O 2.15 -1.82 -5.90", "O 1.16 1.08 -6.94", "O 3.31 -0.37 -8.12", "O 3.93 0.44 -5.33", "O -2.75 -2.44 -2.18", "O -0.88 -2.45 -4.35", "O 0.94 0.05 -4.22", "O 0.69 3.38 -2.03", "O 3.33 2.35 -3.02", "O 0.56 2.76 -4.62", "H -2.79 -2.07 -1.28", "O -1.89 0.74 -3.68", "H 3.81 2.33 -2.19", "H 0.25 3.41 -1.17", "Zn -2.27 -1.18 -3.62", "H 2.58 -3.30 -2.75", "H 1.08 -4.74 -4.05", "Ga -3.16 -5.55 -2.97", "O -3.48 -4.25 -4.25", "Zn 1.06 -1.83 -4.18", "O 2.10 -3.37 -3.59", "Ga -0.23 4.16 -3.50"]}, "run_times": ["the ground state of a slab in VASP, in PBEsol and then r²SCAN and then HSE06, with its answer to a field (111 atoms): 1,800 s on 16 vCPUs (Intel Xeon).", "a core hole of a slab in VASP, in PBEsol and then r²SCAN and then HSE06, 9 runs (111 atoms): 978 to 1,585 s each on 16 vCPUs (AMD EPYC, Intel Xeon)."]}